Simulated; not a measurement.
{"formula": "Cs2RbTl3I6", "space_group": "C2/m", "property": "electric field gradients and quadrupole couplings", "method": {"name": "r²SCAN+rVV10", "program": "dft", "known_error": "In our tests on 74 crystals, 83 quadrupole couplings of various elements lay typically 10% from the measured ones, and within 25% four times in five, though small ones can be far off."}, "notes": ["The gradients are for atoms at rest. Vzz is the tensor's principal value of largest size. A coupling is the size of eQVzz/h, for the isotope's tabulated quadrupole moment Q (Stone, IAEA, INDC(NDS)-0833, 2021). A site's number counts its element's sites in the structure's order.", "Spin–orbit coupling is left out, which can move the gradients at and beside Tl and I. In our tests it moved some heavy elements' by next to nothing, and Bi's in Bi₂Se₃ by over half.", "We haven't compared a gradient at Tl1 and Tl2 with measurement, so the known error doesn't cover it.", "The remaining notes are on the crystal's structure and ground state.", "Without spin–orbit coupling, the gap in r²SCAN+rVV10 of a halide of Tl or Pb is typically about 10% too narrow.", "With spin–orbit coupling a gap in r²SCAN+rVV10 is usually too narrow, so it needn't be nearer the real one than the gap without."], "caution": "Some of these results are doubtful; see the notes after them.", "structure": {"cell": {"a": 22.367, "b": 5.109, "c": 10.299, "beta": 103.47}, "sites": [["Cs", "4i", 0.3341, 0, 0.6694], ["Rb", "2a", 0, 0, 0], ["Tl", "2c", 0, 0, 0.5], ["Tl", "4i", 0.3322, 0, 0.1664], ["I", "4i", 0.1605, 0, 0.5965], ["I", "4i", 0.1675, 0, 0.0636], ["I", "4i", 0.4927, 0, 0.2538]], "relaxed_in": "r²SCAN+rVV10", "starting_structure": "a calculated one from the Alexandria database"}, "values": {"sites": {"Cs": {"Vzz_1e21_V_per_m2": -2.34, "asymmetry": 0.27, "isotope": "133Cs", "quadrupole_coupling_size_MHz": 0.194, "highest_NQR_line_MHz": 0.041}, "Rb": {"Vzz_1e21_V_per_m2": -1.36, "asymmetry": 0.23, "isotope": "87Rb", "quadrupole_coupling_size_MHz": 4.4, "highest_NQR_line_MHz": 2.22}, "Tl1": {"Vzz_1e21_V_per_m2": -3.7, "asymmetry": 0.33}, "Tl2": {"Vzz_1e21_V_per_m2": 2.12, "asymmetry": 0.79}, "I1": {"Vzz_1e21_V_per_m2": 1.06, "asymmetry": 0.86, "Vzz_axis": "at 23° to its shortest bond (to Tl)", "isotope": "127I", "quadrupole_coupling_size_MHz": 17.6, "highest_NQR_line_MHz": 4.76}, "I2": {"Vzz_1e21_V_per_m2": -0.67, "asymmetry": 0.06, "Vzz_axis": "at 53° to its shortest bond (to Tl)", "isotope": "127I", "quadrupole_coupling_size_MHz": 11.1, "highest_NQR_line_MHz": 3.32}, "I3": {"Vzz_1e21_V_per_m2": -0.77, "asymmetry": 0.97, "isotope": "127I", "quadrupole_coupling_size_MHz": 12.7, "highest_NQR_line_MHz": 3.39}}}, "ground_state": {"method": "r²SCAN+rVV10", "program": "dft", "energy_above_hull_meV_per_atom": 37, "magnetic_order": "none"}, "notes_on_the_results": {"notes": ["By Löwdin's projections, I1's p orbital along the axis of Vzz holds 1.76 electrons, and the two across it 1.77 each on average; I2's p orbital along the axis of Vzz holds 1.78 electrons, and the two across it 1.79 each on average; I3's p orbital along the axis of Vzz holds 1.79 electrons, and the two across it 1.83 each on average. These counts move charge from anions to cations, so they compare only between sites with like neighbours, and to about 0.03 electron. In our tests an imbalance of under 0.2 electron followed the gradient poorly.", "Where the asymmetry is near 1, Vzz's sign and axis say little."]}, "run_times": {"this_property": ["r²SCAN+rVV10 single point with electric field gradients (12 atoms, 80 k-points): 19 s on 16 vCPUs (Intel Xeon).", "r²SCAN+rVV10 single point (12 atoms, 80 k-points): 22 s on 16 vCPUs (Intel Xeon).", "Together these used 11 vCPU-minutes."]}}